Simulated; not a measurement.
{"formula": "Li2P2S6", "space_group": "C2/m", "property": "spin–orbit splittings at the band edges", "method": {"name": "r²SCAN with spin–orbit coupling", "program": "dft", "known_error": "In our tests on 11 semiconductors with no atom heavier than tellurium, r²SCAN's split-off energies were typically 5% under the measured ones (in Carrier and Wei, arXiv:cond-mat/0403409), while its gaps are usually too narrow, and its spin splittings have had only one test against measurement (Sakano et al., arXiv:1205.3005)."}, "notes": ["The bands, and so the gap, were made self-consistent with spin–orbit coupling, with no atom moved.", "The crystal has an inversion, which with time reversal keeps every level twofold, so no band's spins are split.", "Coordinates of k are in the reciprocal axes of the conventional cell.", "The remaining notes are on the crystal's structure and ground state.", "The gap in r²SCAN is typically 20 to 30% too narrow, by our tests."], "structure": {"cell": {"a": 11.231, "b": 7.065, "c": 6.61, "beta": 125.88}, "sites": [["Li", "4g", 0, 0.2423, 0], ["P", "4i", 0.1519, 0, 0.5769], ["S", "4h", 0, 0.2205, 0.5], ["S", "4i", 0.1943, 0, 0.3226], ["S", "4i", 0.3199, 0, 0.9344]], "relaxed_in": "r²SCAN", "starting_structure": "a measured one from the Crystallography Open Database"}, "values": {"r²SCAN_gap_without_the_coupling_eV": 2.12, "r²SCAN_gap_with_the_coupling_eV": 2.12, "valence_top_at": "Γ", "conduction_bottom_at": "zone-boundary point k = (0, 0, 0.5)", "valence_spin_splitting_meV": 0, "valence_spin_splitting_coefficient_α_eV_Å": 0, "conduction_spin_splitting_meV": 0, "conduction_spin_splitting_coefficient_α_eV_Å": 0}, "ground_state": {"method": "r²SCAN", "program": "dft", "energy_above_hull_meV_per_atom": 16, "magnetic_order": "none"}, "notes_on_the_results": {"notes": ["Without the coupling, neither edge is a threefold level that lies clear of the other bands, so no split-off energy is given."]}, "run_times": {"this_property": ["r²SCAN+SOC single point with band energies (10 atoms, 48 k-points, with a search for the band edges over many further k-points): 7 s on 16 vCPUs (AMD EPYC)."]}}